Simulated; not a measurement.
{"formula": "PbVO3Cl", "space_group": "Pnma", "property": "relaxed structure and ground state", "method": {"name": "BEEF-vdW", "program": "VASP 6.6.1", "in_general": "The crystal is relaxed with density functional theory in VASP, a plane-wave PAW code, using BEEF-vdW, a nonlocal van der Waals functional that was trained on molecules, solids and surfaces, with spin. DFT starts from a learned potential's guess (PET-MAD or PET-OMat) where that lies near the starting structure, and from the starting structure too where the guess goes far. A few collinear magnetic orders are tried wherever a moment survives, and the relaxation keeps the starting symmetry unless such an order lowers it. All this is at 0 K, for perfectly ordered crystals, without zero-point energy, spin–orbit coupling or a Hubbard U. VASP gives the energies, forces and stresses, and our own optimiser moves the atoms and the cell, with the stress corrected for the finite cutoff.", "caveats": ["Spin–orbit coupling, which is left out, may narrow this gap. In our tests on 186 insulators with lead, pooled over methods from PBE and r²SCAN to hybrids and G₀W₀, it took 0.3 eV off the gap in the median, and up to 1.4."]}, "values": {"volume_Å3_per_atom": 18.24, "density_g_per_cm3": 5.18, "formation_energy_eV_per_atom": -1.942, "band_gap_eV": 2.34, "least_direct_gap_eV": 2.43, "magnetic_order": "none"}, "structure": {"cell": {"a": 10.732, "b": 5.358, "c": 7.612}, "sites": [["Pb", "4c", 0.1496, 0.25, 0.1265], ["V", "4c", 0.0256, 0.25, 0.568], ["O", "4c", 0.1335, 0.25, 0.7153], ["O", "8d", 0.0792, 0.0094, 0.3864], ["Cl", "4c", 0.3939, 0.25, 0.4513]], "relaxed_in": "BEEF-vdW", "starting_structure": "a measured one from the Crystallography Open Database", "before_relaxation": {"space_group": "Pnma", "cell": {"a": 10.022, "b": 5.287, "c": 7.171}, "sites": [["Pb", "4c", 0.1701, 0.25, 0.1154], ["V", "4c", 0.0274, 0.25, 0.5681], ["O", "4c", 0.1401, 0.25, 0.7284], ["O", "8d", 0.0892, 0.0084, 0.3867], ["Cl", "4c", 0.3951, 0.25, 0.447]]}}, "measured": ["Measured at 153 K: a = 10.022 Å, b = 5.287 Å and c = 7.171 Å (Sahin and Emirdag-Eanes, Zeitschrift für Kristallographie - New Crystal Structures 222, 159, 2007; COD 8102966). The relaxed volume is 15.2% larger. In the measured cell, the relaxed fractional coordinates put every atom within 0.22 Å of its measured place."], "notes_on_the_results": {"notes": ["Relaxed PbVO₃Cl: space group Pnma, 24 atoms in the primitive cell, 18.24 Å³ per atom, 5.18 g/cm³", "Neighbours: Pb has 2 O at 2.48 Å (63° apart) and 3 Cl (1 at 2.81 and 2 at 3.03 Å) [1 more Cl at 3.60 Å]. V has 5 O (1 at 1.61, 2 at 1.82 and 2 at 1.98 Å) [VO₅ square pyramid]. O1 has 1 V at 1.61 Å. O2 has 2 V at 1.82 and 1.98 Å (101° apart) and 1 Pb at 2.48 Å. Cl has 3 Pb (1 at 2.81 and 2 at 3.03 Å). The shortest V–V distance is 2.92 Å and Pb–V 3.61 Å.", "The strongest bonds, judged by their lengths, form layers, and the shortest contact between those is O–Cl at 3.44 Å.", "DFT ends in this structure both from the starting structure and from a learned potential's guess.", "Formation energy: −1.942 eV per atom, from fcc Pb (space group Fm-3m), bcc V (space group Im-3m), O₂ molecules and Cl₂ molecules.", "Magnetism: no moments survive from a start with parallel spins.", "Band gap (BEEF-vdW): 2.34 eV, indirect, from a point near k = (0, 0.45, 0.41) to the zone-boundary point k = (0.5, 0, 0.5). The least direct gap is 2.43 eV, at Γ. Spin–orbit coupling, which is left out, may narrow this gap. In our tests on 186 insulators with lead, pooled over methods from PBE and r²SCAN to hybrids and G₀W₀, it took 0.3 eV off the gap in the median, and up to 1.4. Here k is in the reciprocal axes of the conventional cell."]}, "run_times": {"this_calculation": ["The learned potential PET-OMat, first guess at the structure, which DFT may not use (24 atoms): 11 s on 4 vCPUs (AMD EPYC).", "VASP, BEEF-vdW single point, 2 runs (24 atoms, spin-polarised, light settings): 1.8 min (12 k-points) and 2.1 min (18 k-points) on 32 vCPUs (Intel Xeon).", "The learned potential PET-OMat, finite-difference Hessian to precondition DFT's relaxation, 4 runs (24 atoms): 9 to 13 s each on 4 vCPUs (AMD EPYC), summing to 42 s.", "VASP, BEEF-vdW relaxation, 4 runs (24 atoms): from 6.2 min (12 k-points, 3 steps) to 12 min (48 k-points, 3 steps) on 32 vCPUs, summing to 39 min.", "VASP, BEEF-vdW single point with band energies (24 atoms, 24 k-points, bands at 123 k-points): 16 min on 32 vCPUs (Intel Xeon).", "Together these used 31 vCPU-hours."]}}